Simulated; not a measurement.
{"formula": "Li3Nd2(BO3)3", "space_group": "P2_1/c", "property": "refractive index and optical absorption", "method": {"name": "r²SCAN by independent particles, moved to HSE06's gap, without excitons, local fields, phonons or spin–orbit coupling", "program": "our DFT code", "known_error": "We have no test with 4f electrons held in the core, and in our tests on 54 other crystals with direct gaps over 1.2 eV, it missed the refractive index measured below the gap by 3% on average."}, "notes": ["The 4f electrons of Nd are held in the core, so every transition from or to them is missing, and the real crystal can absorb light below these onsets.", "The onsets share the error of HSE06's gap. In our tests on 19 crystals other than halides to which it gave over 6 eV, HSE06 missed the measured gap, mostly an edge of absorption, by 0.65 eV on average, and was usually too narrow.", "Coordinates of k are in the reciprocal axes of the conventional cell.", "The remaining notes are on the crystal's structure and ground state.", "Nd is calculated as trivalent, with its 4f electrons held in the core, so their moment and levels are left out. Its PAW file is pslibrary's, regenerated with an added f projector that was set by agreement with VASP.", "The gap in r²SCAN is usually too narrow, but the 4f levels that are left out, above all Pr's and Tb's, can really lie inside a wide gap, and make the real one narrower still."], "structure": {"cell": {"a": 5.773, "b": 14.114, "c": 9.341, "beta": 113.05}, "sites": [["Li", "4e", 0.0515, 0.1113, 0.2088], ["Li", "4e", 0.4236, 0.6657, 0.4953], ["Li", "4e", 0.4174, 0.2151, 0.2094], ["Nd", "4e", 0.0587, 0.6641, 0.6922], ["Nd", "4e", 0.3467, 0.0027, 0.6595], ["B", "4e", 0.1134, 0.6768, 0.0176], ["B", "4e", 0.2634, 0.0146, 0.0136], ["B", "4e", 0.3841, 0.1636, 0.4715], ["O", "4e", 0.045, 0.5945, 0.9311], ["O", "4e", 0.0922, 0.7376, 0.4447], ["O", "4e", 0.1542, 0.0068, 0.8539], ["O", "4e", 0.212, 0.6694, 0.1776], ["O", "4e", 0.3102, 0.1025, 0.0815], ["O", "4e", 0.3205, 0.2426, 0.3786], ["O", "4e", 0.3247, 0.5655, 0.6052], ["O", "4e", 0.3346, 0.0745, 0.4064], ["O", "4e", 0.4939, 0.169, 0.6313]], "relaxed_in": "r²SCAN", "starting_structure": "a measured one from the Crystallography Open Database"}, "values": {"refractive_index_at_long_wavelengths": 1.77, "electronic_permittivity": 3.12, "refractive_index_at_589_nm": 1.79, "refractive_index_at_589_nm_by_polarisation": {"along a": 1.74, "along b": 1.81, "perpendicular to the ab plane": 1.81}, "birefringence_at_long_wavelengths": 0.071, "birefringence_at_589_nm": 0.075, "abbe_number": 59, "onset_of_direct_absorption_at_1_per_μm_eV": 6.58, "onset_above_band_gap_eV": 0.11, "onset_of_direct_absorption_at_10_per_μm_eV": 7.54, "direct_absorption_at_589_nm_per_μm": 0, "efficiency_of_an_ideal_solar_cell_0.5_μm_thick_by_direct_absorption_percent": 0.0}, "ground_state": {"method": "r²SCAN", "program": "our DFT code", "energy_above_hull_meV_per_atom": 0, "magnetic_order_without_4f_moments": "none"}, "notes_on_the_results": {"notes": ["Every transition is moved up by 1.17 eV, which makes the least direct gap 6.50 eV, as in HSE06. The band gap in HSE06 is 6.47 eV, and without phonons nothing is absorbed between the two.", "The transition across r²SCAN's least direct gap, at a point near k = (0.2, 0, −0.16), is weak: its Kane energy 2|p|²/m is 0.02 eV, as a mean over polarisations. The first transition at that point whose mean Kane energy is 1 eV or more lies 1.34 eV higher.", "Some polarisation reaches 1 per μm at 6.50 eV, and at 7.03 eV all of them do, a spread of 0.52 eV. The first polarisation lies perpendicular to the ab plane and the last along a, 89° apart.", "Up to 13 eV, the mean ε₂, smoothed by 0.1 eV, has a peak of 5.0 at 9.3 eV."]}, "run_times": {"this_property": ["Our DFT code, HSE06 single point with band energies (68 atoms, 8 k-points, bands at 9 k-points): 8.6 min on 32 vCPUs (AMD EPYC).", "Our DFT code, r²SCAN single point with independent-particle optics (68 atoms, 24 k-points, 12-point k-mesh for the optics, 395 bands, k·p interpolation between the k-points): 1.7 min on 16 vCPUs (AMD EPYC).", "Our DFT code, r²SCAN single point with independent-particle optics (68 atoms, 24 k-points, 1 k-point for the optics, 152 empty bands): 36 s on 16 vCPUs (AMD EPYC).", "Together these used 5.2 vCPU-hours."]}}